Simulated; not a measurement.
{"formula": "NaSr2IrO6", "space_group": "P2_1/c", "property": "relaxed structure and formation energy", "method": {"name": "r²SCAN", "program": "Our DFT code, and our DFT code for spin–orbit coupling, in r²SCAN's locally collinear form", "known_error": "On oxides and halides in our tests, it missed measured formation enthalpies by 0.07 eV per atom and volumes by 1% on average. Its competing phases and elements may have used any of our builds. Put on one zero, their energies agreed within 0.13 meV per atom in nine of ten, but about one magnetic run in fifty ended in another state."}, "notes": ["A learned potential took the relaxation's first steps, and DFT finished it. No distortion of lower symmetry was looked for, except any that an order of spins or orbitals brings, so the crystal may be unstable against one.", "The values with spin–orbit coupling rest on a further run, with no atom moved and the spins started along c. All the others leave it out. In our tests on six compounds, our DFT code and VASP differed by 0.01 eV per atom on average in the coupling's effect on the formation energy.", "The hull is built from a list of measured and predicted phases of these elements, in the same method. Most of those were relaxed by a learned potential and then loosely by DFT, which in a few left the potential's cell as it was.", "In our tests the cohesive energies of 22 transition metals missed by 0.4 eV per atom on average, and a compound carries its elements' errors in proportion.", "A label such as O1 counts that element's sites, in the structure's order.", "The formation energy is relative to bcc Na, fcc Sr (ferromagnetic in r²SCAN, unlike the real metal; the moments lower that metal by about 8 meV per Sr atom), fcc Ir and O₂ molecules.", "Our list of phases has no other structure of this formula, so none was compared.", "Its gap is called direct or indirect in the zone of the magnetic cell, which is twice as large as the crystal's primitive cell and folds its bands.", "The magnetic orders were compared without spin–orbit coupling, which is strong on Ir, and can change which is lowest.", "r²SCAN can choose the wrong magnetic order, or give one to a crystal that really has none."], "caution": "Some of these results are doubtful; see the notes after them.", "values": {"formation_energy_eV_per_atom": -1.953, "energy_above_hull_meV_per_atom": 0, "cohesive_energy_eV_per_atom": 4.84, "band_gap_eV": 0.14, "gap_is_direct": false, "least_direct_gap_eV": 0.18, "density_g_per_cm3": 6.02, "volume_Å3_per_atom": 13.42, "magnetic_order": "antiferromagnetic", "kind_of_order_is_decided_in_this_method": true, "net_moment_μB_per_formula_unit": 0.0, "formation_energy_with_spin_orbit_eV_per_atom": -1.966, "band_gap_with_spin_orbit_eV": 0.16, "dimensions_of_bonding": 3, "is_polar": false, "nearest_neighbours_Å": {"Ir–O": 1.89, "Na–O": 2.24, "Sr–O": 2.5}, "neighbours": {"Na": "6 O (2 at 2.24, 2 at 2.29 and 2 at 2.32 Å) [NaO₆ octahedron]", "Sr": "8 O at 2.50 to 2.82 Å [1 more O at 3.26 Å]", "Ir": "6 O (4 at 1.89 and 2 at 1.91 Å) [IrO₆ octahedron]", "O1": "1 Ir at 1.91 Å, 1 Na at 2.29 Å and 3 Sr (1 at 2.50, 1 at 2.73 and 1 at 2.80 Å)", "O2": "1 Ir at 1.89 Å, 1 Na at 2.32 Å and 3 Sr (1 at 2.55, 1 at 2.72 and 1 at 2.82 Å)", "O3": "1 Ir at 1.89 Å, 1 Na at 2.24 Å and 2 Sr at 2.51 and 2.55 Å"}, "shortest_distances_of_other_pairs_Å": {"Na–Sr": 3.29, "Sr–Ir": 3.31, "Sr–Sr": 3.99}, "lowest_mixture_of_other_formulas": [{"formula": "Sr11Ir4O24", "space_group": "I4_1/a", "share_of_atoms": 0.672, "formation_energy_eV_per_atom": -2.206, "structure_is_by_analogy": true}, {"formula": "Na4IrO5", "space_group": "P-1", "share_of_atoms": 0.241, "formation_energy_eV_per_atom": -1.471, "structure_is_by_analogy": true}, {"formula": "NaSr3Ir2O9", "space_group": "P2_1/c", "share_of_atoms": 0.052, "formation_energy_eV_per_atom": -1.96, "structure_is_by_analogy": true}, {"formula": "O2", "space_group": "C2/m", "share_of_atoms": 0.035, "formation_energy_eV_per_atom": -0.028, "structure_is_from": "the Materials Project"}], "energy_above_that_mixture_meV_per_atom": -13}, "structure": {"cell": {"a": 5.693, "b": 5.858, "c": 9.844, "beta": 125.16}, "sites": [["Na", "2a", 0, 0, 0], ["Sr", "4e", 0.2361, 0.0534, 0.7479], ["Ir", "2d", 0.5, 0, 0.5], ["O", "4e", 0.1883, 0.184, 0.4596], ["O", "4e", 0.2792, 0.7331, 0.4564], ["O", "4e", 0.3508, 0.0223, 0.2725]], "relaxed_in": "r²SCAN", "before_relaxation": {"source": "a calculated one from the Alexandria database", "space_group": "P2_1/c", "cell": {"a": 5.745, "b": 5.982, "c": 9.972, "beta": 125.03}, "sites": [["Na", "2a", 0, 0, 0], ["Sr", "4e", 0.235, 0.0583, 0.7482], ["Ir", "2d", 0.5, 0, 0.5], ["O", "4e", 0.1848, 0.1788, 0.4584], ["O", "4e", 0.2775, 0.7317, 0.4502], ["O", "4e", 0.3605, 0.0288, 0.2737]]}}, "notes_on_the_results": {"notes": ["Through its 6 O, Na shares faces with 2 Sr, edges with 4 Sr, and corners with 2 Sr and 6 Ir. Through its 8 O, Sr shares faces with 1 Na and 1 Ir, edges with 2 Na, 4 Sr and 2 Ir, and corners with 1 Na, 6 Sr and 1 Ir. Through its 6 O, Ir shares faces with 2 Sr, edges with 4 Sr, and corners with 6 Na and 2 Sr.", "The relaxed crystal is itself among the listed phases, one from Alexandria.", "Spin–orbit coupling changes the gap by at most a third, and on average narrows the direct gaps by under a third of the least one, so the bands are taken not to be inverted by it.", "Without a U, the gap in r²SCAN of a compound with moments on an open d shell can be several times too narrow.", "The two runs' gaps are 0.16 eV with the coupling and 0.15 eV without it. The gap with the coupling is given as it stands, so its difference from the ground state's own gap includes the change of PAW data. The spins' common axis was held where it started, and another may be lower in energy.", "With spin–orbit coupling, Ir's spin density can point many ways within each atom, and r²SCAN has no unique form for that. The run with it takes the locally collinear form, which follows the spin's direction at each point. The gap and Ir's spin can depend strongly on that choice, and on the code. The projected form, which is our DFT code's default and takes only the spin along one axis, tends to give narrower gaps, and the multicollinear form wider ones. None is known to be the most accurate. We haven't tested this form's energies or densities of states against another code."]}, "run_times": {"relaxation_and_ground_state": ["The learned potential PET-MAD, first guess at the structure, which DFT may not use (20 atoms): 15 s on 4 vCPUs (Intel Xeon).", "Our DFT code, r²SCAN single point, 4 runs (20 atoms): from 11 s (36 k-points, spin-polarised) to 3.5 min (384 k-points, spin-polarised) on 4 vCPUs, summing to 4.8 min.", "Our DFT code, r²SCAN single point, 12 runs (spin-polarised): from 7 s (20 atoms, 72 k-points, light settings) to 96 s (40 atoms, 192 k-points) on 16 vCPUs, summing to 4.2 min.", "Our DFT code, r²SCAN single point (40 atoms, 192 k-points, spin-polarised): 4 s on one H100 GPU.", "Our DFT code, r²SCAN relaxation (20 atoms, 150 k-points, spin-polarised, 6 steps): 5 s on one H100 GPU.", "Our DFT code, r²SCAN relaxation, 2 runs (40 atoms, spin-polarised): 26 s (36 k-points, 4 steps) and 48 s (80 k-points, 5 steps) on 16 vCPUs.", "Our DFT code, r²SCAN single point with band energies, 2 runs (40 atoms, 192 k-points, spin-polarised): 82 s (bands at 45 k-points) and 3.8 min (bands at 96 k-points) on 16 vCPUs.", "Our DFT code, r²SCAN single point with band energies (40 atoms, 32 k-points, bands at 15 k-points, spin-polarised): 66 s on 16 vCPUs (Intel Xeon).", "Our DFT code, r²SCAN+SOC single point with band energies (40 atoms, 32 k-points, bands at 15 k-points, with a search for the band edges over many further k-points): 3.5 min on 16 vCPUs (Intel Xeon).", "Together these used 4.4 vCPU-hours and 9 s of an H100."]}}